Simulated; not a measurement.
{"formula": "Rh5Zn2GaB2", "space_group": "P4/mbm", "property": "orbital make-up of the electronic states", "method": {"name": "r²SCAN, with Löwdin's projections of the states", "program": "our DFT code", "known_error": "In our tests on 61 crystals, our DFT code and VASP agreed within 0.05 eV on a centre and 1 point on a share nine times in ten, but another choice of orbitals often changes a share by 10 to 60% of itself, and typically moves a centre by 0.1 eV, or by 0.3 for an early metal's d and 0.7 for a metal's p."}, "notes": ["Our DFT code projects the states on free atoms' orbitals, made orthogonal by Löwdin's method, and our own script averages over energy, so counts and shares are approximate.", "A shell's centre is the mean energy of the middle 80% of its filled states, over all its element's atoms, and its marks are the means around their 10% and 90% points. Its count includes its share of the bonds, so a formally empty shell has one too.", "In our tests against measurement (in arXiv:1505.05245 and arXiv:2007.11150), r²SCAN put the d states of Zn and Cd 1.6 to 3.2 eV too high.", "Energies are from the Fermi level, and states are counted down to −12 eV, or −17 for Zn 3d, Ga 4s, Ga 4p and B 2p. A shell may have gaps between its marks, so its centre is a mean and needn't be a level. Weight in a distant band can pull a mark far out, and the centre too.", "Densities of states are of both spins, and are converged to about 5%, except beside narrow peaks and in dips. Those at the Fermi level are averaged over about 0.1 eV, so beside a steep edge they take in its tail.", "The rest of the states lies in shells that aren't named, such as most elements' outer s, or in no orbital, as between the atoms. Most metals' empty p shells aren't projected on, so their neighbours' counts and shares take in part of that weight."], "values": {"filled_shells": {"Rh 4d": {"electrons_per_atom": 8.4, "centre_eV": -2.94, "lower_mark_eV": -6.0, "upper_mark_eV": -1.0}, "Zn 3d": {"electrons_per_atom": 10.0, "centre_eV": -7.26, "lower_mark_eV": -7.6, "upper_mark_eV": -6.6}, "Ga 4s": {"electrons_per_atom": 1.1, "centre_eV": -7.52, "lower_mark_eV": -9.5, "upper_mark_eV": -3.6}, "Ga 4p": {"electrons_per_atom": 2.2, "centre_eV": -4.03, "lower_mark_eV": -7.7, "upper_mark_eV": -1.1}, "B 2p": {"electrons_per_atom": 2.4, "centre_eV": -4.93, "lower_mark_eV": -7.4, "upper_mark_eV": -1.8}}, "states_at_the_fermi_level_per_eV_per_atom": 0.24, "mean_states_per_eV_per_atom_in_ranges_from_the_fermi_level": {"−1.5 to 0 eV": 0.73, "−0.3 to 0 eV": 0.28, "0 to 0.3 eV": 0.23, "0 to 1.5 eV": 0.28}, "shares_at_the_fermi_level_percent": {"Rh 4d": 65, "B 2p": 11, "Ga 4p": 7, "Ga 4s": 1, "Zn 3d": 1, "the rest": 16}, "states_at_the_fermi_level_per_eV_per_atom_of_its_element": {"Rh 4d": 0.31, "Zn 3d": 0.007, "Ga 4s": 0.016, "Ga 4p": 0.16, "B 2p": 0.13}}, "structure": {"cell": {"a": 9.279, "c": 2.863}, "sites": [["Rh", "2c", 0, 0.5, 0.5], ["Rh", "8j", 0.0743, 0.2131, 0.5], ["Zn", "4g", 0.1758, 0.6758, 0], ["Ga", "2a", 0, 0, 0], ["B", "4g", 0.3727, 0.8727, 0]], "relaxed_in": "r²SCAN", "starting_structure": "a calculated one from the Alexandria database"}, "ground_state": {"method": "r²SCAN", "program": "our DFT code", "energy_above_hull_meV_per_atom": 31, "magnetic_order": "none"}, "notes_on_the_results": {"notes": ["Within 1.5 eV of the Fermi level the density of states, per eV and atom and averaged over about 0.1 eV, is highest (1.43) at −1.45 eV. It stays above half of that from −2.48 to −0.78 eV, which reaches beyond those 1.5 eV. Within 1.5 eV of the Fermi level it is lowest (0.16) at +0.55 eV."]}, "run_times": {"this_property": ["Our DFT code, r²SCAN single point with density of states (20 atoms, 192 k-points, 1,127-point k-mesh for the density of states): 54 s on 16 vCPUs (Intel Xeon)."]}}